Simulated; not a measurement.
{"formula": "MnFeCl5", "space_group": "C2/c", "property": "electric field gradients and quadrupole couplings", "method": {"name": "r²SCAN+U+rVV10 (U = 1.7 eV on Mn and 2.5 eV on Fe)", "program": "dft", "known_error": "In our tests on 74 crystals, none a known magnet or with a U, 83 quadrupole couplings lay typically 10% from the measured ones, but small ones can be far off, and in four salts with nearly degenerate d orbitals Fe's Mössbauer splittings were mostly 1.6 to 3 times too large."}, "notes": ["The gradients are for atoms at rest. Vzz is the tensor's principal value of largest size. A coupling is the size of eQVzz/h, for the isotope's tabulated quadrupole moment Q (Stone, IAEA, INDC(NDS)-0833, 2021). A site's number counts its element's sites in the structure's order.", "The gradients are those of the magnetic state, whose order, uneven filling of the orbitals or slight distortion can give a site a gradient or an asymmetry that the structure's symmetry forbids. Where it makes a site's atoms differ, the largest is given. An NQR line leaves out the hyperfine field of that order, which would split it.", "The remaining notes are on the crystal's structure and ground state.", "In our tests on five chlorides and bromides, the gap in r²SCAN with a U was up to 1.5 eV too narrow.", "r²SCAN+U+rVV10 can choose the wrong magnetic order, or give one to a crystal that really has none."], "structure": {"cell": {"a": 9.672, "b": 9.164, "c": 9.34, "beta": 118.78}, "sites": [["Mn", "4a", 0, 0, 0], ["Fe", "4e", 0, 0.4039, 0.25], ["Cl", "4e", 0, 0.9253, 0.25], ["Cl", "8f", 0.0336, 0.273, 0.4632], ["Cl", "8f", 0.2047, 0.4472, 0.8407]], "relaxed_in": "r²SCAN+U+rVV10 (U = 1.7 eV on Mn and 2.5 eV on Fe)", "starting_structure": "a calculated one from the Alexandria database"}, "values": {"sites": {"Mn": {"Vzz_1e21_V_per_m2": -4.35, "asymmetry": 0.24, "isotope": "55Mn", "quadrupole_coupling_size_MHz": 34.7, "highest_NQR_line_MHz": 10.3}, "Fe": {"Vzz_1e21_V_per_m2": 1.89, "asymmetry": 0.58}, "Cl1": {"Vzz_1e21_V_per_m2": 12.6, "asymmetry": 0.26, "Vzz_axis": "along c", "isotope": "35Cl", "quadrupole_coupling_size_MHz": 24.9, "highest_NQR_line_MHz": 12.6}, "Cl2": {"Vzz_1e21_V_per_m2": 11.4, "asymmetry": 0.31, "Vzz_axis": "at 15° to its shortest bond (to Fe)", "isotope": "35Cl", "quadrupole_coupling_size_MHz": 22.6, "highest_NQR_line_MHz": 11.5}, "Cl3": {"Vzz_1e21_V_per_m2": 11.9, "asymmetry": 0.41, "Vzz_axis": "at 14° to its shortest bond (to Fe)", "isotope": "35Cl", "quadrupole_coupling_size_MHz": 23.4, "highest_NQR_line_MHz": 12.0}}}, "ground_state": {"method": "r²SCAN+U+rVV10", "program": "dft", "energy_above_hull_meV_per_atom": 70, "magnetic_order": "ferrimagnetic"}, "notes_on_the_results": {"notes": ["By Löwdin's projections, Cl1's p orbital along the axis of Vzz holds 1.77 electrons, and the two across it 1.95 each on average; Cl2's p orbital along the axis of Vzz holds 1.74 electrons, and the two across it 1.91 each on average; Cl3's p orbital along the axis of Vzz holds 1.73 electrons, and the two across it 1.90 each on average. These counts move charge from anions to cations, so they compare only between sites with like neighbours, and to about 0.03 electron. In our tests an imbalance of under 0.2 electron followed the gradient poorly."]}, "run_times": {"this_property": ["r²SCAN+U+rVV10 single point with electric field gradients (14 atoms, 128 k-points, spin-polarised): 30 s on 16 vCPUs (Intel Xeon).", "r²SCAN+U+rVV10 single point (14 atoms, 128 k-points, spin-polarised): 77 s on 16 vCPUs (Intel Xeon).", "Together these used 29 vCPU-minutes."]}}